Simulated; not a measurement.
{"formula": "Hf2CuAl3", "space_group": "Cm", "property": "orbital make-up of the electronic states", "method": {"name": "r²SCAN, with Löwdin's projections of the states", "program": "our DFT code", "known_error": "In our tests on 61 crystals, our DFT code and VASP agreed within 0.05 eV on a centre and 1 point on a share nine times in ten, but another choice of orbitals often changes a share by 10 to 60% of itself, and typically moves a centre by 0.1 eV, or by 0.3 for an early metal's d and 0.7 for a metal's p."}, "notes": ["Our DFT code projects the states on free atoms' orbitals, made orthogonal by Löwdin's method, and our own script averages over energy, so counts and shares are approximate.", "A shell's centre is the mean energy of the middle 80% of its filled states, over all its element's atoms, and its marks are the means around their 10% and 90% points. Its count includes its share of the bonds, so a formally empty shell has one too.", "Energies are from the Fermi level, and states are counted down to −12 eV, or −17 for Hf 5d and Al 3p. A shell may have gaps between its marks, so its centre is a mean and needn't be a level. Weight in a distant band can pull a mark far out, and the centre too.", "Densities of states are of both spins, and are converged to about 5%, except beside narrow peaks and in dips. Those at the Fermi level are averaged over about 0.1 eV, so beside a steep edge they take in its tail.", "The rest of the states lies in shells that aren't named, such as most elements' outer s, or in no orbital, as between the atoms. Most metals' empty p shells aren't projected on, so their neighbours' counts and shares take in part of that weight.", "These states are calculated without spin–orbit coupling, which would split Hf 5d."], "values": {"filled_shells": {"Hf 5d": {"electrons_per_atom": 3.2, "centre_eV": -2.23, "lower_mark_eV": -5.7, "upper_mark_eV": -0.4}, "Cu 3d": {"electrons_per_atom": 9.7, "centre_eV": -3.65, "lower_mark_eV": -4.3, "upper_mark_eV": -2.6}, "Al 3p": {"electrons_per_atom": 2.4, "centre_eV": -3.3, "lower_mark_eV": -7.0, "upper_mark_eV": -1.0}}, "states_at_the_fermi_level_per_eV_per_atom": 0.35, "mean_states_per_eV_per_atom_in_ranges_from_the_fermi_level": {"−1.5 to 0 eV": 0.55, "−0.3 to 0 eV": 0.32, "0 to 0.3 eV": 0.34, "0 to 1.5 eV": 0.38}, "shares_at_the_fermi_level_percent": {"Hf 5d": 68, "Al 3p": 19, "Cu 3d": 5, "the rest": 8}, "states_at_the_fermi_level_per_eV_per_atom_of_its_element": {"Hf 5d": 0.71, "Cu 3d": 0.11, "Al 3p": 0.13}}, "structure": {"cell": {"a": 9.763, "b": 4.279, "c": 6.3, "beta": 129.89}, "sites": [["Hf", "2a", 0, 0, 0], ["Hf", "2a", 0.0492, 0, 0.5441], ["Cu", "2a", 0.3544, 0, 0.5576], ["Al", "2a", 0.359, 0, 0.1368], ["Al", "2a", 0.6748, 0, 0.9347], ["Al", "2a", 0.6998, 0, 0.4206]], "relaxed_in": "r²SCAN", "starting_structure": "a guess, made by putting other elements into another crystal's structure, and relaxing or resizing it with learned potentials"}, "ground_state": {"method": "r²SCAN", "program": "our DFT code", "energy_above_hull_meV_per_atom": 56, "magnetic_order": "none"}, "notes_on_the_results": {"notes": ["Within 1.5 eV of the Fermi level the density of states, per eV and atom and averaged over about 0.1 eV, is highest (0.70) at −1.00 eV. Within 1.5 eV of the Fermi level it is lowest (0.32) at −0.25 eV.", "The remaining notes are on the crystal's structure and ground state.", "The crystal lies 56 meV per atom above another structure of this formula, one from the Materials Project in space group R-3m."]}, "run_times": {"this_property": ["Our DFT code, r²SCAN single point with density of states (6 atoms, 10×10×10 k-mesh, 18×18×18 k-mesh for the density of states): 71 s on 16 vCPUs (Intel Xeon)."]}}